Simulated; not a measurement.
{"formula": "Tl2CoBr2F2", "space_group": "C2/m", "property": "magnetic ordering temperature, exchange couplings and magnons", "method": {"name": "r²SCAN+U+rVV10 (U = 2.3 eV on Co) fit to collinear orders' energies, with a classical Monte Carlo", "program": "The DFT code and UppASD 6.0.2", "known_error": "On oxides and fluorides with a U it was mostly too low, and came within a quarter of the measured ordering temperature for 7 of 9 in our first test but only 1 of 11 in a second, where it gave 0.1 to 2 times the measured one, and it was far too high for a ferromagnetic iodide."}, "notes": ["These values belong to the calculated collinear order, which may well not be the real one, and another order would have others.", "The couplings are from the energies of collinear orders, with the relaxed crystal held. 16 runs were made, in cells of up to 28 atoms. The k-meshes have 16 to 36 points.", "The Curie–Weiss temperature is much rougher than an ordering temperature, and can have the wrong sign where couplings compete.", "With the same couplings, quantum spins S would have mean-field and Curie–Weiss temperatures (S + 1)/S times as large as these classical ones.", "With a U the couplings and magnons may still be too strong. Classical spins order too low, which can hide that in the temperature.", "The values leave out spin–orbit coupling.", "The remaining notes are on the crystal's structure and ground state.", "In our tests on five chlorides and bromides, the gap in r²SCAN with a U was up to 1.5 eV too narrow. We have tested no fluoride, whose gap may be several eV too narrow.", "r²SCAN+U+rVV10 can choose the wrong magnetic order, or give one to a crystal that really has none."], "caution": "Some of these results are doubtful; see the notes after them.", "values": {"neel_temperature_K": null}, "structure": {"cell": {"a": 12.507, "b": 3.89, "c": 7.864, "beta": 122.93}, "sites": [["Tl", "4i", 0.1723, 0, 0.7198], ["Co", "2a", 0, 0, 0], ["Br", "4i", 0.4412, 0, 0.7328], ["F", "4i", 0.1745, 0, 0.0603]], "relaxed_in": "r²SCAN+U+rVV10 (U = 2.3 eV on Co)", "starting_structure": "a calculated one from the Alexandria database"}, "ground_state": {"method": "r²SCAN+U+rVV10", "program": "dft", "energy_above_hull_meV_per_atom": 70, "magnetic_order": "antiferromagnetic"}, "notes_on_the_results": {"notes": ["The fit is too poor for any of the figures below to be given as a value. Such a misfit comes from couplings of more than two spins, from orbitals that are filled differently in different orders, or from longer couplings than could be fitted.", "They are fitted to E = −Σ J e·e over pairs of unit vectors, so a positive J favours parallel spins. There are 5 couplings, out to 7.9 Å, which take in those of longer bonds. Of the couplings, 2 are too small to tell from none, and taken as none. The fit misses the energies by 0.22 meV per spin, where those energies span 1.5 meV per spin. The spins are Co 3.0 μB, by the orders' net moments.", "The chief couplings in meV, each with the first atom's number of such neighbours and how their spins lie: Co–Co +0.48 (2 at 3.89 Å, parallel), −0.12 (4 at 6.55 Å, parallel), −0.19 (4 at 7.16 Å, opposed).", "All of one atom's couplings add up to: Co +1.23 meV. In such a sum each counts as positive where it favours this order. In the model, parallel spins lie 0.75 meV per spin above this order, with the structure held.", "Cooled in UppASD, the model ends in another collinear order, 0.48 meV per spin below this order. That gain is 43.8% of the cooled state's energy. In that state the Co–Co pairs at 6.55 Å that are parallel in this order have a mean cosine of −1.00.", "In a classical Monte Carlo (UppASD) the cooled state orders at 6.2 K, against 8.5 K in mean field. That state isn't the collinear order that was calculated. The Curie–Weiss temperature is −1.0 K for these classical spins."]}, "run_times": {"this_property": ["r²SCAN+U+rVV10 single point, 6 runs (14 atoms, spin-polarised): from 14 s to 22 s (both of those: 36 k-points) on 4 vCPUs (Intel Xeon), summing to 1.8 min.", "r²SCAN+U+rVV10 single point, 10 runs (spin-polarised): from 7 s (14 atoms, 36 k-points) to 98 s (28 atoms, 18 k-points) on 16 vCPUs (Intel Xeon), summing to 4.7 min.", "UppASD, classical Heisenberg Monte Carlo temperature scan with the model's ground state (2 spins and 10 couplings per cell, supercells of some thousands of spins): 23 s on 16 vCPUs (AMD EPYC).", "Together these used 88 vCPU-minutes."]}}